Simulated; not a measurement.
{"formula": "CuScSn2Se5", "space_group": "Cmc2_1", "property": "Bader charges", "method": {"name": "r²SCAN+rVV10, with Bader's analysis of the density", "program": "our DFT code", "known_error": "In our tests on over 100 crystals, our DFT code's and VASP's mean charges of an element differed by 0.01 e in the median, and by about 0.3 e at most, in perchlorates, where our DFT code's match a calculation with all the electrons."}, "notes": ["Sites are numbered by element in the order of the structure's list, and are given only where an element's atoms differ by 0.05 e or more.", "A Bader charge is not an oxidation state: in a salt it's usually smaller, and in an alloy it also counts how the atoms share the space.", "Our own script averages the atoms' charges, and gives any maximum of the density on a bond between two like atoms of a non-metal or metalloid to those atoms.", "Electrons between the atoms, as in an electride, count as an atom's unless the density has a maximum there.", "The values leave out spin–orbit coupling."], "caution": "The crystal's structure or ground state is in some doubt; see the notes after the results.", "structure": {"cell": {"a": 3.847, "b": 18.144, "c": 12.589}, "sites": [["Cu", "4a", 0, 0.0729, 0], ["Sc", "4a", 0, 0.3014, 0.436], ["Sn", "4a", 0, 0.3583, 0.7876], ["Sn", "4a", 0, 0.407, 0.1867], ["Se", "4a", 0, 0.0114, 0.1647], ["Se", "4a", 0, 0.152, 0.4397], ["Se", "4a", 0, 0.2068, 0.7805], ["Se", "4a", 0, 0.192, 0.0814], ["Se", "4a", 0, 0.4514, 0.3962]], "relaxed_in": "r²SCAN+rVV10", "starting_structure": "a calculated one from the Alexandria database"}, "values": {"mean_charges_e": {"Cu": 0.42, "Sc": 1.76, "Sn": 1.01, "Se": -0.84}, "charges_of_unlike_sites_e": {"Se1": -0.66, "Se2": -0.86, "Se3": -0.99, "Se4": -0.92, "Se5": -0.77}, "mean_basin_volumes_Å3": {"Cu": 13.8, "Sc": 10.6, "Sn": 23.3, "Se": 29.7}}, "ground_state": {"method": "r²SCAN+rVV10", "program": "our DFT code", "energy_above_hull_meV_per_atom": 117, "magnetic_order": "none"}, "notes_on_the_results": {"notes": ["The remaining notes are on the crystal's structure and ground state.", "The crystal's relaxation moved far from the starting structure."]}, "run_times": {"this_property": ["Our DFT code, r²SCAN+rVV10 single point with Bader charges (18 atoms, 240 k-points): 75 s on 16 vCPUs (Intel Xeon)."]}}